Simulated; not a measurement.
{"formula": "TlPm(SeO4)2", "space_group": "C2/m", "property": "orbital make-up of the electronic states", "method": {"name": "r²SCAN, with Löwdin's projections of the states", "program": "our DFT code", "known_error": "In our tests on 61 crystals, our DFT code and VASP agreed within 0.05 eV on a centre and 1 point on a share nine times in ten, but another choice of orbitals often changes a share by 10 to 60% of itself, and typically moves a centre by 0.1 eV, or by 0.3 for an early metal's d and 0.7 for a metal's p."}, "notes": ["Our DFT code projects the states on free atoms' orbitals, made orthogonal by Löwdin's method, and our own script averages over energy, so counts and shares are approximate.", "A shell's centre is the mean energy of the middle 80% of its filled states, over all its element's atoms, and its marks are the means around their 10% and 90% points. Its count includes its share of the bonds, so a formally empty shell has one too.", "What a shell has below the lowest energy that is counted, as in the 2s bands of N, O and F, is left out, so its count can be short.", "Energies are from the valence-band top, and states are counted down to −12 eV, or −17 for Tl 6s. A shell may have gaps between its marks, so its centre is a mean and needn't be a level. Weight in a distant band can pull a mark far out, and the centre too.", "The shares of the highest filled and the lowest empty state are means over any states that are degenerate with them. Those within 0.3 eV can differ, since a flatter band nearby can outweigh that state.", "The rest of the states lies in shells that aren't named, such as most elements' outer s, or in no orbital, as between the atoms. Most metals' empty p shells aren't projected on, so their neighbours' counts and shares take in part of that weight.", "The d shell of Pm is wide enough to take in part of the neighbours' states, so its weight in the filled states can be too high.", "These states are calculated without spin–orbit coupling, which would split Se 4p and Tl 6p.", "The remaining notes are on the crystal's structure and ground state.", "Pm is calculated as trivalent, with its 4f electrons held in the core, so their moment and levels are left out. Its PAW file is pslibrary's, regenerated with an added f projector that was set by agreement with VASP.", "The gap in r²SCAN is usually too narrow, but the 4f levels that are left out, above all Pr's and Tb's, can really lie inside a wide gap, and make the real one narrower still.", "The ground state's values with spin–orbit coupling are our DFT code's without it, plus the changes that VASP finds in r²SCAN, since our DFT code can't add it with our PAW files that hold 4f electrons in the core."], "structure": {"cell": {"a": 9.067, "b": 5.844, "c": 8.544, "beta": 92.82}, "sites": [["Tl", "2a", 0, 0, 0], ["Pm", "2c", 0, 0, 0.5], ["Se", "4i", 0.3723, 0, 0.7251], ["O", "4i", 0.247, 0, 0.5785], ["O", "4i", 0.3052, 0, 0.8966], ["O", "8j", 0.0238, 0.2706, 0.299]], "relaxed_in": "r²SCAN", "starting_structure": "a calculated one from the Alexandria database"}, "values": {"filled_shells": {"Tl 6s": {"electrons_per_atom": 2.0, "centre_eV": -1.73, "lower_mark_eV": -3.5, "upper_mark_eV": -0.1}, "Tl 6p": {"electrons_per_atom": 0.4, "centre_eV": -2.43, "lower_mark_eV": -6.1, "upper_mark_eV": -1.1}, "Pm 5d": {"electrons_per_atom": 1.1, "centre_eV": -3.33, "lower_mark_eV": -7.4, "upper_mark_eV": -0.9}, "Se 4p": {"electrons_per_atom": 1.4, "centre_eV": -5.3, "lower_mark_eV": -5.8, "upper_mark_eV": -3.8}, "O 2p": {"electrons_per_atom": 4.8, "centre_eV": -2.16, "lower_mark_eV": -5.7, "upper_mark_eV": -0.5}}, "shares_within_0.3_eV_of_the_valence_band_top_percent": {"O 2p": 66, "Tl 6s": 31, "Se 4p": 1, "Pm 5d": 1, "the rest": 2}, "shares_within_0.3_eV_of_the_conduction_band_bottom_percent": {"O 2p": 27, "Pm 5d": 26, "Tl 6p": 11, "Se 4p": 1, "the rest": 36}, "shares_of_the_highest_filled_state_percent": {"O 2p": 65, "Tl 6s": 33, "the rest": 2}, "shares_of_the_lowest_empty_state_percent": {"Pm 5d": 29, "O 2p": 25, "Tl 6p": 13, "the rest": 33}}, "ground_state": {"method": "r²SCAN", "program": "our DFT code", "energy_above_hull_meV_per_atom": 0, "magnetic_order_without_4f_moments": "none"}, "run_times": {"this_property": ["Our DFT code, r²SCAN single point with density of states (12 atoms, 75 k-points, 847-point k-mesh for the density of states): 20 s on 16 vCPUs (Intel Xeon)."]}}